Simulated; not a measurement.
{"formula": "C16H6S6", "space_group": "C2/c", "property": "orbital make-up of the electronic states", "method": {"name": "r²SCAN+rVV10, with Löwdin's projections of the states", "program": "our DFT code", "known_error": "In our tests on 61 crystals, our DFT code and VASP agreed within 0.05 eV on a centre and 1 point on a share nine times in ten, but another choice of orbitals often changes a share by 10 to 60% of itself, and typically moves a centre by 0.1 eV, or by 0.3 for an early metal's d and 0.7 for a metal's p."}, "notes": ["Our DFT code projects the states on free atoms' orbitals, made orthogonal by Löwdin's method, and our own script averages over energy, so counts and shares are approximate.", "A shell's centre is the mean energy of the middle 80% of its filled states, over all its element's atoms, and its marks are the means around their 10% and 90% points. Its count includes its share of the bonds, so a formally empty shell has one too.", "Energies are from the valence-band top, and states are counted down to −12 eV, or −17 for C 2p and S 3p. A shell may have gaps between its marks, so its centre is a mean and needn't be a level. Weight in a distant band can pull a mark far out, and the centre too.", "The shares of the highest filled and the lowest empty state are means over any states that are degenerate with them. Those within 0.3 eV can differ, since a flatter band nearby can outweigh that state.", "The rest of the states lies in shells that aren't named, such as most elements' outer s, or in no orbital, as between the atoms."], "caution": "The crystal's structure or ground state is in some doubt; see the notes after the results.", "values": {"filled_shells": {"C 2p": {"electrons_per_atom": 3.0, "centre_eV": null, "lower_mark_eV": null, "upper_mark_eV": -1.9}, "H 1s": {"electrons_per_atom": 0.6, "centre_eV": -7.61, "lower_mark_eV": -10.4, "upper_mark_eV": -5.3}, "S 3p": {"electrons_per_atom": 3.9, "centre_eV": -4.81, "lower_mark_eV": -9.3, "upper_mark_eV": -1.7}}, "shares_within_0.3_eV_of_the_valence_band_top_percent": {"C 2p": 94, "S 3p": 4, "the rest": 2}, "shares_within_0.3_eV_of_the_conduction_band_bottom_percent": {"C 2p": 73, "S 3p": 22, "the rest": 5}, "shares_of_the_highest_filled_state_percent": {"C 2p": 95, "S 3p": 3, "the rest": 2}, "shares_of_the_lowest_empty_state_percent": {"C 2p": 73, "S 3p": 21, "H 1s": 1, "the rest": 5}}, "structure": {"cell": {"a": 33.444, "b": 3.841, "c": 11.04, "beta": 101.06}, "sites": [["C", "8f", 0.0354, 0.159, 0.4045], ["C", "8f", 0.0514, 0.3023, 0.5168], ["C", "8f", 0.0943, 0.3154, 0.5358], ["C", "8f", 0.1105, 0.1822, 0.4376], ["C", "8f", 0.1534, 0.2012, 0.4604], ["C", "8f", 0.1693, 0.3476, 0.5756], ["C", "8f", 0.212, 0.377, 0.6012], ["C", "8f", 0.229, 0.2531, 0.5052], ["H", "8f", 0.0036, 0.1131, 0.3661], ["H", "8f", 0.0332, 0.3953, 0.5812], ["H", "8f", 0.2296, 0.4899, 0.6846], ["S", "8f", 0.072, 0.04, 0.3216], ["S", "8f", 0.1316, 0.4602, 0.6565], ["S", "8f", 0.192, 0.0944, 0.3839]], "relaxed_in": "r²SCAN+rVV10", "starting_structure": "a measured one from the Crystallography Open Database"}, "ground_state": {"method": "r²SCAN+rVV10", "program": "our DFT code", "energy_above_hull_meV_per_atom": 229, "magnetic_order": "none"}, "notes_on_the_results": {"notes": ["Part of C 2p lies far down, among the s bands, which pull its lower mark down to −12.6 eV, and can pull its centre too, which comes out at −6.53 eV, so neither is given as a value.", "The remaining notes are on the crystal's structure and ground state.", "In our tests on crystals of molecules, so narrow a gap in r²SCAN+rVV10 was typically 25 to 40% narrower than HSE06's, which may itself be too narrow."]}, "run_times": {"this_property": ["Our DFT code, r²SCAN+rVV10 single point with density of states (56 atoms, 147 k-points, 1,125-point k-mesh for the density of states): 12 min on 16 vCPUs (Intel Xeon)."]}}